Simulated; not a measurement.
{"formula": "Ba2PdO2F2", "space_group": "I4/mmm", "property": "surface energy and work function", "of": {"face": "(1 0 1)", "termination": "half a plane of PdO, with F at 1.00 Å beneath it as cut"}, "method": {"name": "r²SCAN on a slab", "program": "dft", "known_error": "In our r²SCAN tests, work functions were 0.2 eV too low on average and up to 0.7 (37 faces of 16 crystals), and five elements' mean surface energies within 21% of measurement; compounds' are untested."}, "notes": ["The surface stress is rough: in our test on one face of a metal, it went from 0.8 to 1.9 N/m with the mesh and the thickness.", "The cut leaves half of one plane on each side, and a face that ends in a whole plane can have very different values.", "The cut breaks 6.6 Ba–F (2.63 Å), 6.6 Ba–O (2.81 Å) and 3.3 Pd–O (2.08 Å) bonds per nm², for the two new faces together.", "The slab is bare and stoichiometric. A learned potential (PET-OMat) chose its cut and starting positions, from which r²SCAN relaxed it. A reconstruction may have been missed, and no other thickness was tried.", "The remaining notes are on the crystal's structure and ground state.", "Without a U, r²SCAN can turn an insulating oxide or halide with moments into a metal.", "r²SCAN can give a metal moments that are too large, or that the real one lacks, and can choose the wrong order."], "caution": "Some of these results are doubtful; see the notes after them.", "structure": {"cell": {"a": 4.158, "c": 14.028}, "sites": [["Ba", "4e", 0, 0, 0.3653], ["Pd", "2a", 0, 0, 0], ["O", "4c", 0, 0.5, 0], ["F", "4d", 0, 0.5, 0.25]], "relaxed_in": "r²SCAN", "starting_structure": "a measured one from the Crystallography Open Database", "slab": {"atoms": 42, "thickness_A": 12.0, "surface_cell": {"a": 4.16, "b": 14.63, "gamma": 90.0}}}, "values": {"surface_energy_J_per_m2": 0.63, "work_function_eV": 4.26, "tensile_surface_stress_averaged_over_directions_N_per_m": 0.7, "outer_atoms_move_out_from_slab_middle_A": {"Pd": -0.26, "O": -0.02}}, "ground_state": {"method": "r²SCAN", "program": "dft", "energy_above_hull_meV_per_atom": 66, "magnetic_order": "ferromagnetic", "kind_of_order_is_decided_in_this_method": false}, "notes_on_the_results": {"notes": ["The slab loses the crystal's weak moments, of up to 0.09 μB, so its energy is counted from the crystal without them. A run can lose moments even where they would lower its energy, so a slab with moments may be lower.", "Another cut of this face gives 0.67 J/m², as the mean of its two sides."]}, "run_times": {"this_property": ["The learned potential PET-OMat, first guess at the structure, which DFT may not use (7 atoms): 7 s on 4 vCPUs (Intel Xeon).", "The learned potential PET-OMat, screening and relaxations of candidate slabs, 3 runs (at most 96 atoms): from 44 s (1 face) to 4.5 min (13 faces) on 16 vCPUs, summing to 6.2 min.", "r²SCAN relaxation in a fixed cell, 7 runs (spin-polarised, cell with vacuum): from 45 s (14 atoms, 81 k-points, 6 steps) to 5.0 min (56 atoms, 20 k-points, 9 steps) on 16 vCPUs (AMD EPYC), summing to 18 min.", "r²SCAN single point, 16 runs: from 28 s (14 atoms, 884 k-points) to 4.2 min (42 atoms, 52 k-points, spin-polarised, cell with vacuum) on 16 vCPUs (AMD EPYC), summing to 26 min.", "r²SCAN single point (7 atoms, 1,690 k-points): 60 s on 4 vCPUs (AMD EPYC).", "Together these used 13 vCPU-hours.", "These runs were for 5 cuts of its faces together."]}}